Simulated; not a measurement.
{"formula": "TiZnGa2", "space_group": "P4/mmm", "property": "orbital make-up of the electronic states", "method": {"name": "r²SCAN, with Löwdin's projections of the states", "program": "our DFT code", "known_error": "In our tests on 61 crystals, our DFT code and VASP agreed within 0.05 eV on a centre and 1 point on a share nine times in ten, but another choice of orbitals often changes a share by 10 to 60% of itself, and typically moves a centre by 0.1 eV, or by 0.3 for an early metal's d and 0.7 for a metal's p."}, "notes": ["Our DFT code projects the states on free atoms' orbitals, made orthogonal by Löwdin's method, and our own script averages over energy, so counts and shares are approximate.", "A shell's centre is the mean energy of the middle 80% of its filled states, over all its element's atoms, and its marks are the means around their 10% and 90% points. Its count includes its share of the bonds, so a formally empty shell has one too.", "In our tests against measurement (in arXiv:1505.05245 and arXiv:2007.11150), r²SCAN put the d states of Zn and Cd 1.6 to 3.2 eV too high.", "Energies are from the Fermi level, and states are counted down to −17 eV. A shell may have gaps between its marks, so its centre is a mean and needn't be a level. Weight in a distant band can pull a mark far out, and the centre too.", "Densities of states are of both spins, and are converged to about 5%, except beside narrow peaks and in dips. Those at the Fermi level are averaged over about 0.1 eV, so beside a steep edge they take in its tail.", "The rest of the states lies in shells that aren't named, such as most elements' outer s, or in no orbital, as between the atoms. Most metals' empty p shells aren't projected on, so their neighbours' counts and shares take in part of that weight."], "structure": {"cell": {"a": 3.929, "c": 3.847}, "sites": [["Ti", "1a", 0, 0, 0], ["Zn", "1c", 0.5, 0.5, 0], ["Ga", "2e", 0, 0.5, 0.5]], "relaxed_in": "r²SCAN", "starting_structure": "a calculated one from the Materials Project"}, "values": {"filled_shells": {"Ti 3d": {"electrons_per_atom": 3.2, "centre_eV": -2.0, "lower_mark_eV": -5.5, "upper_mark_eV": -0.4}, "Zn 3d": {"electrons_per_atom": 9.9, "centre_eV": -7.98, "lower_mark_eV": -8.3, "upper_mark_eV": -7.5}, "Ga 4s": {"electrons_per_atom": 1.2, "centre_eV": -7.23, "lower_mark_eV": -10.6, "upper_mark_eV": -3.2}, "Ga 4p": {"electrons_per_atom": 2.5, "centre_eV": -4.17, "lower_mark_eV": -8.9, "upper_mark_eV": -1.4}}, "states_at_the_fermi_level_per_eV_per_atom": 0.26, "mean_states_per_eV_per_atom_in_ranges_from_the_fermi_level": {"−1.5 to 0 eV": 0.34, "−0.3 to 0 eV": 0.29, "0 to 0.3 eV": 0.24, "0 to 1.5 eV": 0.64}, "shares_at_the_fermi_level_percent": {"Ti 3d": 67, "Ga 4p": 21, "Ga 4s": 3, "Zn 3d": 1, "the rest": 9}, "states_at_the_fermi_level_per_eV_per_atom_of_its_element": {"Ti 3d": 0.7, "Zn 3d": 0.01, "Ga 4s": 0.016, "Ga 4p": 0.11}}, "ground_state": {"method": "r²SCAN", "program": "our DFT code", "energy_above_hull_meV_per_atom": 0, "magnetic_order": "none"}, "notes_on_the_results": {"notes": ["Within 1.5 eV of the Fermi level the density of states, per eV and atom and averaged over about 0.1 eV, is highest (1.39) at +1.45 eV. Within 1.5 eV of the Fermi level it is lowest (0.21) at +0.25 eV."]}, "run_times": {"this_property": ["Our DFT code, r²SCAN single point with density of states (4 atoms, 9×9×9 k-mesh, 17×17×17 k-mesh for the density of states): 14 s on 4 vCPUs (AMD EPYC)."]}}